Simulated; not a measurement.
{"formula": "TlSe", "space_group": "I4/mcm", "property": "Bader charges", "method": {"name": "r²SCAN+rVV10, with Bader's analysis of the density", "program": "our DFT code", "known_error": "In our tests on over 100 crystals, our DFT code's and VASP's mean charges of an element differed by 0.01 e in the median, and by about 0.3 e at most, in perchlorates, where our DFT code's match a calculation with all the electrons."}, "notes": ["Sites are numbered by element in the order of the structure's list, and are given only where an element's atoms differ by 0.05 e or more.", "A Bader charge is not an oxidation state: in a salt it's usually smaller, and in an alloy it also counts how the atoms share the space.", "Our own script averages the atoms' charges, and gives any maximum of the density on a bond between two like atoms of a non-metal or metalloid to those atoms.", "The values leave out spin–orbit coupling."], "caution": "The crystal's structure or ground state is in some doubt; see the notes after the results.", "values": {"mean_charges_e": {"Tl": 0.65, "Se": -0.65}, "charges_of_unlike_sites_e": {"Tl1": 0.57, "Tl2": 0.73}, "mean_basin_volumes_Å3": {"Tl": 25.7, "Se": 30.9}}, "structure": {"cell": {"a": 8.022, "c": 7.028}, "sites": [["Tl", "4a", 0, 0, 0.25], ["Tl", "4b", 0, 0.5, 0.25], ["Se", "8h", 0.1802, 0.6802, 0]], "relaxed_in": "r²SCAN+rVV10", "starting_structure": "a measured one from the Crystallography Open Database"}, "ground_state": {"method": "r²SCAN+rVV10", "program": "our DFT code", "energy_above_hull_meV_per_atom": 0, "magnetic_order": "none"}, "notes_on_the_results": {"notes": ["The remaining notes are on the crystal's structure and ground state.", "Learned potentials relaxed some other structures of this formula and put them higher, and DFT didn't calculate them, so one may still be lower.", "In r²SCAN+rVV10, a gap as narrow as this crystal's is often half the real one, or less."]}, "run_times": {"this_property": ["Our DFT code, r²SCAN+rVV10 single point with Bader charges (8 atoms, 192 k-points): 20 s on 4 vCPUs (AMD EPYC)."]}}